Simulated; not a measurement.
{"material": "amorphous SiO₂/largely crystalline HfO₂ with an oxide layer of Ho, at 3.6×10¹⁴ cations/cm²", "family": "thinner and thicker dipole layers between amorphous silica and largely crystalline hafnia", "design": {"dopant": "Ho", "codopant": null, "share": 50, "cations": 4}, "added_cations_1e14_per_cm2": {"Ho": 3.63}, "method": "Learned potentials made this structure. NEP89 quenched the two films, and PET-MAD relaxed them, and then, with every mass set to 25 u, melted the middle of the stack at 5000 K, held it at 3200 K for 4.5 ps, cooled it to 1400 K in 9 ps and then to 100 K, and relaxed it. r²SCAN in our DFT code at 500 eV (PAW, Γ point, dipole correction) then relaxed it for up to 12 steps, towards 0.12 eV/Å. Atoms tagged 0 stayed where the potentials put them, and those tagged 2 moved as one body. The undoped stacks' and crystalline oxides' values were calculated beforehand in our DFT code, with the same PAW files. A threshold shift is the vacuum step of a blank, which is the same stack with a layer of HfO₂, less this stack's. The learned potential is poor for open 4f shells, so it melted Y in place of Ho, and only the DFT relaxation tells the two apart. There Ho is trivalent, with its 4f electrons held in the core, so their levels are left out of the gap. The blank's layer has as many cations as this one. What HSE06 adds to the blank is taken from a blank with eight. No cell was tested for whether bonds still join the silica to the hafnia.", "check_against_measurements": "At this dose the method failed its check. With La, Al and Y, mean shifts from the blank were 0.165 V off, where predicting no shift gives 0.166, though the three came out in the measured order. From the stack with no layer, which wasn't the check's zero, they were 0.05 V off. The measured values were interpolated or scaled from other doses, and the other elements and quantities are unchecked at this one. No measured shift was compared for Ho.", "limits": "There is no silicon channel, gate metal or fixed charge, and the layer was put at the interface by hand. The potentials have no explicit long-range electrostatics. PET-MAD's energies favour large dipoles more than r²SCAN's do, so it probably exaggerates differences between layers. The slab's free faces can set its gap. The melt's height is fixed by an assumed volume for each oxide, which the added thickness mostly repeats.", "note": "This is one small glass. Its step scatters from glass to glass by 0.6 to 1.2 V, depending on the layer, so only the mean of many is a prediction. A state's shares are as our DFT code divides it among the atoms, and another division would give other shares.", "caution": "Some of these results are doubtful; see the notes after them.", "zero_of_the_shifts": "The blank only adds HfO₂ to HfO₂, which should shift nothing, yet its vacuum step lies 0.21 ± 0.05 V from that of the stack with no layer, for an unknown cause. So the zero of these shifts is unsure by about that much, and those from the blank were mostly more negative than the measured ones. This layer's mean shift is negative from the blank and positive from the stack with no layer, so the calculation doesn't show which way it moves a threshold.", "threshold_shift_of_all_cells_V": {"mean": -0.063, "standard_error": 0.062, "cells": 128, "mean_from_the_stack_with_no_layer": 0.15}, "r2SCAN": {"vacuum_step_hafnia_less_silica_eV": -1.01, "slab_gap_eV": 4.291, "highest_filled_state_shares": {"O": 0.95, "Si": 0.0, "Hf": 0.05, "Ho": 0.0}, "lowest_empty_state_shares": {"O": 0.39, "Si": 0.0, "Hf": 0.61, "Ho": 0.0}, "threshold_shift_V": -0.319, "largest_force_left_eV_per_angstrom": 0.104, "dopants": {"Ho": {"effective_coordination_number": 5.27, "oxygen_bond_angstrom": 2.253, "share_of_its_oxygens_on_Si": 0.5, "share_of_its_oxygens_on_Hf": 0.6}}, "Si_O_Si_bridges": 41, "oxygens_on_one_Si": 14, "O_O_bonds": 0}, "structure_from_the_learned_potentials": {"cell_angstrom": [10.5, 10.5, 27.0], "elements": "O Si O O Si O O O Si O O O Si Si O O Si O O Si Si Si O O O O O O O Si Si O O Si O Si Si O Si O O O O O O O Si O O Si O Si O Si O Si O O O Si O O O Si O O Si Si O O O O O O Hf O O Hf O Hf O Hf O O Hf O O O O O O Hf O O Hf Hf O O Hf O Hf O O O O O O Hf Hf Hf O Hf O Hf Hf O Hf O O O O Hf O O O Hf Hf O O Hf O O O Hf O O Hf O O O Hf O O O O O O Ho O Ho O Ho O Ho", "tags": "1110100111100111100000000110110111001101000010001111101001101001000010112221222212112121221121211111221121111122211211221122122112221211122212211111111111", "positions_angstrom": [[5.932, 7.353, 12.113], [0.164, 10.265, 10.865], [5.962, 6.151, 9.008], [5.727, 4.44, 7.216], [6.016, 8.321, 10.782], [9.86, 3.636, 5.817], [4.069, 10.345, 7.555], [7.491, 7.799, 10.227], [0.572, 2.029, 12.431], [6.734, 3.846, 9.583], [8.266, 3.017, 14.711], [3.89, 1.062, 5.213], [5.192, 7.603, 6.001], [5.966, 2.617, 10.263], [0.852, 4.454, 9.624], [3.151, 5.906, 9.166], [1.502, 5.892, 9.2], [2.062, 2.992, 5.565], [9.553, 6.292, 5.975], [6.739, 4.906, 8.374], [4.602, 10.347, 6.01], [10.162, 10.208, 6.443], [0.714, 2.523, 7.753], [4.682, 3.587, 5.129], [3.867, 2.398, 7.471], [10.269, 0.579, 12.245], [2.057, 2.199, 11.862], [0.279, 1.008, 5.645], [9.351, 2.672, 9.466], [8.49, 8.648, 9.255], [3.622, 2.554, 5.852], [0.989, 6.878, 10.362], [4.462, 3.044, 10.814], [6.756, 3.675, 14.445], [6.201, 0.14, 6.178], [4.479, 6.776, 8.844], [5.839, 7.909, 13.675], [0.693, 1.0, 9.994], [4.22, 1.172, 8.497], [3.278, 1.008, 9.807], [7.399, 4.626, 5.241], [4.439, 8.884, 5.303], [8.222, 4.952, 7.688], [5.248, 6.187, 5.206], [5.704, 1.494, 9.084], [1.017, 6.368, 7.682], [5.783, 4.693, 5.624], [9.318, 7.638, 8.31], [1.983, 7.342, 12.874], [0.913, 7.696, 11.76], [6.259, 9.818, 11.227], [3.487, 1.794, 11.241], [0.541, 2.206, 14.033], [8.778, 4.847, 6.141], [6.774, 2.009, 11.511], [7.301, 9.563, 6.68], [8.658, 9.953, 5.902], [10.251, 3.325, 11.876], [7.426, 7.694, 14.102], [10.303, 7.266, 7.066], [8.954, 5.145, 10.576], [10.142, 0.188, 7.997], [4.367, 7.405, 7.371], [9.952, 3.952, 10.348], [7.586, 9.566, 8.283], [0.325, 8.695, 6.412], [10.347, 1.604, 8.764], [0.586, 2.57, 6.137], [9.888, 7.779, 12.377], [6.732, 8.081, 6.278], [9.351, 9.576, 10.253], [4.698, 8.034, 9.891], [9.739, 9.203, 19.857], [6.239, 6.48, 20.056], [2.74, 7.955, 21.442], [4.758, 5.142, 18.173], [4.481, 1.559, 21.866], [0.986, 0.118, 20.336], [6.232, 3.951, 19.86], [0.986, 5.367, 20.343], [6.506, 4.741, 15.786], [6.241, 7.954, 21.446], [6.252, 0.039, 16.236], [0.77, 5.131, 18.171], [7.987, 0.116, 20.343], [5.001, 2.472, 17.547], [7.985, 1.556, 21.871], [7.929, 2.531, 17.418], [0.989, 9.25, 21.809], [2.737, 6.48, 20.054], [9.575, 7.773, 16.131], [9.586, 3.781, 17.837], [2.736, 1.231, 20.05], [1.306, 9.227, 11.239], [9.733, 2.703, 21.447], [2.733, 8.964, 17.736], [4.446, 10.444, 18.164], [7.977, 5.076, 18.267], [7.85, 1.223, 15.763], [9.502, 0.077, 16.015], [2.734, 2.702, 21.443], [7.992, 9.25, 21.819], [0.989, 0.06, 17.86], [6.666, 7.479, 16.728], [4.489, 6.81, 21.866], [1.278, 5.172, 15.139], [4.442, 7.956, 17.921], [6.139, 0.588, 12.733], [8.031, 6.422, 15.67], [1.194, 1.003, 15.774], [0.986, 1.556, 21.867], [4.487, 5.367, 20.341], [9.738, 6.481, 20.055], [9.86, 9.308, 17.66], [10.255, 4.042, 14.689], [9.736, 1.233, 20.054], [6.116, 9.171, 17.763], [0.894, 7.992, 18.004], [4.491, 9.253, 21.817], [0.99, 6.808, 21.87], [8.004, 9.964, 18.204], [0.772, 6.384, 16.649], [6.244, 9.201, 19.861], [6.237, 1.229, 20.057], [3.054, 10.074, 16.07], [9.74, 7.954, 21.444], [7.986, 5.366, 20.344], [5.92, 2.234, 14.736], [2.812, 2.058, 15.645], [4.486, 0.117, 20.34], [7.977, 3.999, 21.82], [2.743, 9.202, 19.856], [1.042, 9.909, 14.478], [6.233, 2.704, 21.445], [4.192, 0.946, 12.409], [9.038, 5.56, 14.013], [4.457, 1.183, 16.283], [9.728, 3.953, 19.862], [7.991, 6.806, 21.871], [2.734, 3.951, 19.86], [6.276, 3.885, 17.83], [0.979, 3.998, 21.817], [4.482, 4.002, 21.818], [6.627, 4.562, 13.15], [4.728, 7.055, 14.432], [2.548, 7.414, 16.18], [5.216, 9.394, 13.747], [2.928, 8.653, 14.231], [9.5, 5.127, 16.333], [7.997, 6.092, 12.176], [0.033, 2.703, 16.414], [4.558, 6.379, 16.48], [7.818, 0.26, 13.91], [9.5, 9.326, 13.971]]}, "structure_after_r2SCAN": {"cell_angstrom": [10.5, 10.5, 27.0], "elements": "O Si O O Si O O O Si O O O Si Si O O Si O O Si Si Si O O O O O O O Si Si O O Si O Si Si O Si O O O O O O O Si O O Si O Si O Si O Si O O O Si O O O Si O O Si Si O O O O O O Hf O O Hf O Hf O Hf O O Hf O O O O O O Hf O O Hf Hf O O Hf O Hf O O O O O O Hf Hf Hf O Hf O Hf Hf O Hf O O O O Hf O O O Hf Hf O O Hf O O O Hf O O Hf O O O Hf O O O O O O Ho O Ho O Ho O Ho", "tags": "1110100111100111100000000110110111001101000010001111101001101001000010112221222212112121221121211111221121111122211211221122122112221211122212211111111111", "positions_angstrom": [[6.017, 7.334, 12.148], [0.192, 10.258, 10.851], [5.967, 6.156, 8.992], [5.727, 4.44, 7.216], [6.051, 8.289, 10.803], [9.86, 3.636, 5.817], [4.069, 10.345, 7.555], [7.518, 7.78, 10.225], [0.643, 1.997, 12.45], [6.753, 3.844, 9.578], [8.395, 3.016, 14.732], [3.89, 1.062, 5.213], [5.192, 7.603, 6.001], [6.006, 2.596, 10.248], [0.866, 4.442, 9.618], [3.16, 5.891, 9.147], [1.512, 5.882, 9.198], [2.062, 2.992, 5.565], [9.553, 6.292, 5.975], [6.739, 4.906, 8.374], [4.602, 10.347, 6.01], [10.162, 10.208, 6.443], [0.714, 2.523, 7.753], [4.682, 3.587, 5.129], [3.867, 2.398, 7.471], [10.349, 0.538, 12.268], [2.124, 2.139, 11.882], [0.279, 1.008, 5.645], [9.356, 2.67, 9.475], [8.497, 8.651, 9.256], [3.622, 2.554, 5.852], [1.034, 6.849, 10.389], [4.515, 3.018, 10.824], [6.885, 3.676, 14.473], [6.201, 0.14, 6.178], [4.479, 6.776, 8.844], [5.946, 7.898, 13.709], [0.703, 1.011, 9.992], [4.22, 1.172, 8.497], [3.325, 0.979, 9.834], [7.399, 4.626, 5.241], [4.439, 8.884, 5.303], [8.222, 4.952, 7.688], [5.248, 6.187, 5.206], [5.721, 1.495, 9.054], [1.017, 6.368, 7.682], [5.783, 4.693, 5.624], [9.318, 7.638, 8.31], [2.09, 7.42, 12.869], [0.995, 7.717, 11.759], [6.298, 9.791, 11.243], [3.559, 1.761, 11.265], [0.645, 2.183, 14.053], [8.778, 4.847, 6.141], [6.843, 1.974, 11.474], [7.301, 9.563, 6.68], [8.658, 9.953, 5.902], [10.324, 3.282, 11.876], [7.53, 7.676, 14.128], [10.303, 7.266, 7.066], [8.993, 5.123, 10.632], [10.142, 0.188, 7.997], [4.367, 7.405, 7.371], [9.983, 3.932, 10.366], [7.586, 9.566, 8.283], [0.325, 8.695, 6.412], [10.347, 1.604, 8.764], [0.586, 2.57, 6.137], [9.979, 7.805, 12.4], [6.732, 8.081, 6.278], [9.366, 9.579, 10.252], [4.717, 8.005, 9.928], [9.899, 9.178, 19.896], [6.4, 6.455, 20.095], [2.9, 7.93, 21.481], [4.926, 5.138, 18.215], [4.642, 1.534, 21.905], [1.146, 0.093, 20.375], [6.393, 3.926, 19.899], [1.146, 5.342, 20.382], [6.654, 4.737, 15.819], [6.402, 7.929, 21.486], [6.404, 0.04, 16.274], [0.917, 5.115, 18.194], [8.148, 0.091, 20.382], [5.172, 2.455, 17.584], [8.146, 1.531, 21.91], [8.08, 2.526, 17.432], [1.15, 9.225, 21.848], [2.898, 6.455, 20.093], [9.716, 7.761, 16.162], [9.736, 3.772, 17.87], [2.896, 1.206, 20.089], [1.354, 9.224, 11.162], [9.894, 2.678, 21.486], [2.882, 8.951, 17.772], [4.593, 10.431, 18.195], [8.136, 5.068, 18.304], [7.989, 1.221, 15.776], [9.633, 0.065, 16.036], [2.894, 2.677, 21.482], [8.153, 9.225, 21.858], [1.135, 0.047, 17.879], [6.805, 7.481, 16.753], [4.649, 6.785, 21.905], [1.387, 5.186, 15.139], [4.594, 7.95, 17.957], [6.244, 0.576, 12.738], [8.174, 6.415, 15.702], [1.336, 1.0, 15.808], [1.146, 1.53, 21.906], [4.648, 5.342, 20.38], [9.899, 6.456, 20.094], [10.009, 9.299, 17.688], [10.383, 4.039, 14.71], [9.896, 1.208, 20.093], [6.27, 9.167, 17.8], [1.041, 7.981, 18.033], [4.652, 9.227, 21.856], [1.151, 6.783, 21.909], [8.159, 9.947, 18.245], [0.911, 6.374, 16.678], [6.405, 9.176, 19.9], [6.398, 1.204, 20.096], [3.202, 10.061, 16.095], [9.901, 7.929, 21.483], [8.147, 5.341, 20.383], [6.047, 2.236, 14.755], [2.944, 2.07, 15.731], [4.647, 0.092, 20.379], [8.137, 3.973, 21.86], [2.904, 9.176, 19.895], [1.177, 9.889, 14.517], [6.394, 2.679, 21.484], [4.297, 0.946, 12.439], [9.16, 5.565, 14.037], [4.6, 1.175, 16.326], [9.888, 3.928, 19.902], [8.151, 6.781, 21.91], [2.894, 3.926, 19.899], [6.432, 3.878, 17.867], [1.139, 3.973, 21.856], [4.643, 3.976, 21.857], [6.762, 4.567, 13.177], [4.848, 7.043, 14.484], [2.703, 7.396, 16.224], [5.322, 9.386, 13.776], [3.059, 8.614, 14.302], [9.637, 5.112, 16.362], [8.093, 6.104, 12.234], [0.178, 2.693, 16.44], [4.722, 6.383, 16.537], [7.942, 0.248, 13.921], [9.637, 9.339, 14.004]]}, "notes_on_the_results": {"known_limit": "Where our DFT code holds a lanthanide's 4f shell in the core, it uses pslibrary's PAW files with an added f projector. That projector was set by agreement with VASP, so a repeat in VASP isn't wholly independent. "}, "run_times": ["melt and quench of 2 cells with the learned potential PET-MAD, 64 runs (154 atoms): 1,901 to 5,498 s each on 4 vCPUs (AMD EPYC, Intel Xeon).", "r²SCAN relaxation in our DFT code, 128 runs (154 atoms): 103 to 530 s each on 16 vCPUs (AMD EPYC, Intel Xeon).", "HSE06 single point in our DFT code, 4 runs (154 atoms): 610 to 1,066 s each on 16 vCPUs (AMD EPYC, Intel Xeon)."]}